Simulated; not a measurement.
{"formula": "Tl3Cd2F7", "space_group": "I4/mmm", "property": "refractive index and optical absorption", "method": {"name": "r²SCAN by independent particles, moved to HSE06's gap, without excitons, local fields, phonons or spin–orbit coupling", "program": "dft", "known_error": "In our tests on 54 crystals with direct gaps over 1.2 eV, it missed the refractive index measured below the gap by 3% on average, while Abbe numbers were about a quarter too high, and absorption near the edge was often only half the measured."}, "notes": ["The onsets share the error of HSE06's gap. In our tests on ten halides of Tl or Pb, HSE06 without spin–orbit coupling missed the measured gap by 0.3 eV on average, either way.", "In our tests on five halides of Tl or Pb, HSE06's gap with the coupling was 0.4 to 1.0 eV narrower than the measured one.", "Coordinates of k are in the reciprocal axes of the conventional cell.", "The remaining notes are on the crystal's structure and ground state.", "Without spin–orbit coupling, the gap in r²SCAN of a halide of Tl or Pb is typically about 10% too narrow.", "With spin–orbit coupling a gap in r²SCAN is usually too narrow, so it needn't be nearer the real one than the gap without."], "caution": "Some of these results are doubtful; see the notes after them.", "structure": {"cell": {"a": 4.41, "c": 22.391}, "sites": [["Tl", "2a", 0, 0, 0], ["Tl", "4e", 0, 0, 0.1866], ["Cd", "4e", 0, 0, 0.401], ["F", "2b", 0, 0, 0.5], ["F", "4e", 0, 0, 0.3023], ["F", "8g", 0, 0.5, 0.0963]], "relaxed_in": "r²SCAN", "starting_structure": "a calculated one, made by putting other elements into a structure from the Materials Project or the Crystallography Open Database and relaxing it with the learned potential PET-OMat"}, "values": {"refractive_index_at_long_wavelengths": 1.79, "electronic_permittivity": 3.19, "refractive_index_at_589_nm": 1.82, "refractive_index_at_589_nm_by_polarisation": {"across c": 1.82, "along c": 1.84}, "birefringence_at_long_wavelengths": 0.016, "birefringence_at_589_nm": 0.017, "abbe_number": 30, "onset_of_direct_absorption_at_1_per_μm_eV": 5.0, "onset_above_band_gap_eV": 0.0, "onset_of_direct_absorption_at_10_per_μm_eV": 5.38, "direct_absorption_at_589_nm_per_μm": 0, "efficiency_of_an_ideal_solar_cell_0.5_μm_thick_by_direct_absorption_percent": 0.0}, "ground_state": {"method": "r²SCAN", "program": "dft", "energy_above_hull_meV_per_atom": 18, "magnetic_order": "none"}, "notes_on_the_results": {"notes": ["Every transition is moved up by 0.85 eV, which makes the least direct gap 5.00 eV, as in HSE06. That is also its band gap.", "The transition across r²SCAN's least direct gap, at the zone-boundary point k = (0.5, 0, 0.5), is allowed: its Kane energy 2|p|²/m is 1.05 eV, as a mean over polarisations (1.3 across c and 0.59 along c).", "Up to 12 eV, the mean ε₂, smoothed by 0.1 eV, has peaks of 3.5 at 6.0 eV, 3.9 at 7.0 eV, 3.7 at 7.5 eV and 3.6 at 9.5 eV.", "Spin–orbit coupling, which is left out, narrows the least direct gap by 0.17 eV, and may move the onsets by as much."]}, "run_times": {"this_property": ["HSE06 single point with band energies (12 atoms, 25 k-points, bands at 5 k-points): 7 s on 16 vCPUs (AMD EPYC).", "r²SCAN single point with independent-particle optics (12 atoms, 100 k-points, 50-point k-mesh for the optics, 108 bands, k·p interpolation between the k-points): 96 s on 4 vCPUs (Intel Xeon).", "r²SCAN single point with independent-particle optics (12 atoms, 100 k-points, 1 k-point for the optics, 24 empty bands): 28 s on 4 vCPUs (Intel Xeon).", "Together these used 10 vCPU-minutes."]}}